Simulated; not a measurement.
{"formula": "Cu2WTe4", "space_group": "P-42m", "property": "band gap under pressure", "method": {"name": "r²SCAN+rVV10, from cells of slightly less and more volume with the shape and atoms relaxed, at 0 K", "program": "dft", "known_error": "In our tests of r²SCAN on nine mostly stiff crystals without moments, the gap's dE/d ln V was on average 1.0 eV from the measured one and its dE/dP 7 meV per GPa, though a soft crystal's error per GPa can be many times that."}, "notes": ["Its molecules, chains or layers are only weakly bound to one another, so the modulus, and any slope per GPa, is rough.", "The slopes leave out spin–orbit coupling, which can change them.", "The remaining notes are on the crystal's structure and ground state.", "r²SCAN+rVV10 puts Cu's and Ag's filled d levels too high, so such a compound's gap is typically 0.6 to 1.1 eV too narrow, and can close."], "caution": "Some of these results are doubtful; see the notes after them.", "values": {"gap_slope_with_pressure_meV_per_GPa": -67.4, "gap_slope_with_log_volume_eV": 1.55, "least_direct_gap_slope_with_log_volume_eV": 0.56, "hydrostatic_bulk_modulus_GPa": 23.0}, "structure": {"cell": {"a": 5.734, "c": 6.03}, "sites": [["Cu", "2e", 0.5, 0, 0], ["W", "1a", 0, 0, 0], ["Te", "4n", 0.2499, 0.2499, 0.2611]], "relaxed_in": "r²SCAN+rVV10", "starting_structure": "a guess, made by putting other elements into another crystal's structure, and relaxing or resizing it with learned potentials"}, "ground_state": {"method": "r²SCAN+rVV10", "program": "dft", "energy_above_hull_meV_per_atom": 45, "band_gap_eV": 0.48, "band_gap_with_spin_orbit_eV": 0.42, "magnetic_order": "none"}, "notes_on_the_results": {"notes": ["With 2% less and more volume (steps of 0.02 in ln V), and the shape and atoms relaxed, the pressure changes by +0.50 and −0.43 GPa, which is a bulk modulus of 23.0 GPa. Each 1% of volume changes a by 0.19% and c by 0.61%.", "The r²SCAN+rVV10 gap changes by −30 meV when squeezed and by +32 meV when stretched, so dE/d ln V is 1.55 eV and dE/dP is −67.4 meV per GPa.", "The least direct gap changes by −9 meV when squeezed and by +13 meV when stretched, so its dE/d ln V is 0.56 eV and its dE/dP is −24.2 meV per GPa.", "A slope of under 1 eV in the volume is within the method's error, so even its sign is unsure.", "The remaining notes are on the crystal's structure and ground state.", "Another structure of this formula, one built by analogy with a form of Cu₂WSe₄, in space group I-42m, lies 10 meV per atom below the crystal."]}, "run_times": {"this_property": ["r²SCAN+rVV10 relaxation in a fixed cell, 5 runs (7 atoms, 192 k-points): from 7 s (1 step) to 10 s (3 steps) on 16 vCPUs (AMD EPYC), summing to 39 s.", "r²SCAN+rVV10 single point with band energies, 3 runs (7 atoms, 108 k-points, bands at 53 k-points): 20 to 21 s each on 4 vCPUs (AMD EPYC), summing to 61 s.", "Together these used 14 vCPU-minutes."]}}